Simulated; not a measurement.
{"formula": "Pt2ZnSi2", "space_group": "C2/m", "property": "electric field gradients and quadrupole couplings", "method": {"name": "r²SCAN", "program": "dft", "known_error": "These runs use's own PAW data, which differ from the ground state's."}, "notes": ["The gradients are for atoms at rest. Vzz is the tensor's principal value of largest size. A coupling is the size of eQVzz/h, for the isotope's tabulated quadrupole moment Q (Stone, IAEA, INDC(NDS)-0833, 2021).", "Spin–orbit coupling is left out, which can move the gradients at and beside Pt. In our tests it moved some heavy elements' by next to nothing, and Bi's in Bi₂Se₃ by over half.", "We haven't compared a gradient at Pt with measurement, so the known error doesn't cover it."], "caution": "Some of these results are doubtful; see the notes after them.", "values": {"sites": {"Pt": {"Vzz_1e21_V_per_m2": 16.0, "asymmetry": 0.8, "Vzz_axis": "at 68° to its shortest bond (to Si)"}, "Zn": {"Vzz_1e21_V_per_m2": -11.1, "asymmetry": 0.48, "isotope": "67Zn", "quadrupole_coupling_size_MHz": 32.9, "highest_NQR_line_MHz": 9.47}, "Si": {"Vzz_1e21_V_per_m2": 2.79, "asymmetry": 0.16}}}, "structure": {"cell": {"a": 5.482, "b": 6.839, "c": 4.506, "beta": 108.14}, "sites": [["Pt", "4g", 0, 0.205, 0], ["Zn", "2c", 0, 0, 0.5], ["Si", "4i", 0.386, 0, 0.2263]], "relaxed_in": "r²SCAN", "starting_structure": "a calculated one from the Alexandria database"}, "ground_state": {"method": "r²SCAN", "program": "dft", "energy_above_hull_meV_per_atom": 51, "magnetic_order": "none"}, "notes_on_the_results": {"notes": ["By Löwdin's projections in the DFT code, Pt's d orbitals hold 9.04 electrons, and dxy + dx²−y² − (dxz + dyz)/2 − dz² is −0.20, with z along the axis of Vzz. These counts move charge from anions to cations, so they compare only between sites with like neighbours, and to about 0.03 electron. A positive imbalance makes Vzz more positive, but uneven p orbitals, which aren't counted, often outweigh it.", "The gradient at Pt is what is left of large parts that cancel.", "At Zn and Si, a coarser mesh of k-points may change the gradient by up to a quarter, or by 0.04 × 10²¹ V/m² where it is small.", "Where the asymmetry is near 1, Vzz's sign and axis say little."]}, "run_times": {"this_property": ["r²SCAN single point with electric field gradients (5 atoms, 5,120 k-points): 70 s on 4 vCPUs (Intel Xeon).", "r²SCAN single point with electric field gradients on a coarser k-mesh as a check (5 atoms, 2,304 k-points): 53 s on 4 vCPUs (Intel Xeon).", "r²SCAN single point (5 atoms, 1,080 k-points): 24 s on 4 vCPUs (AMD EPYC).", "Together these used 9.8 vCPU-minutes."]}}